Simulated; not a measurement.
{"formula": "WOF4", "space_group": "P-1", "property": "relaxed structure and ground state", "method": {"name": "optB86b-vdW", "program": "VASP 6.6.1", "in_general": "The crystal is relaxed with density functional theory in VASP, a plane-wave PAW code, using optB86b-vdW, a nonlocal van der Waals functional, with spin. DFT starts from a learned potential's guess (PET-MAD or PET-OMat) where that lies near the starting structure, and from the starting structure too where the guess goes far. A few collinear magnetic orders are tried wherever a moment survives, and the relaxation keeps the starting symmetry unless such an order lowers it. All this is at 0 K, for perfectly ordered crystals, without zero-point energy, spin–orbit coupling or a Hubbard U. VASP gives the energies, forces and stresses, and our own optimiser moves the atoms and the cell, with the stress corrected for the finite cutoff.", "caveats": ["The real crystal has rings of four W joined through F, with O and F mixed on outer sites. This is an ordered model of it, in P-1."]}, "structure": {"cell": {"a": 5.067, "b": 8.641, "c": 8.669, "alpha": 112.5, "beta": 93.76, "gamma": 93.92}, "sites": [["W", "2i", 0.0209, 0.1957, 0.2768], ["W", "2i", 0.2708, 0.7217, 0.2455], ["O", "2i", 0.1363, 0.1693, 0.091], ["O", "2i", 0.379, 0.5335, 0.2184], ["F", "2i", 0.0822, 0.3429, 0.8456], ["F", "2i", 0.1149, 0.5987, 0.6697], ["F", "2i", 0.1311, 0.7753, 0.4611], ["F", "2i", 0.1139, 0.9884, 0.2941], ["F", "2i", 0.3209, 0.3004, 0.4256], ["F", "2i", 0.322, 0.9117, 0.7903], ["F", "2i", 0.3557, 0.7445, 0.0508], ["F", "2i", 0.4352, 0.1311, 0.635]], "relaxed_in": "optB86b-vdW", "starting_structure": "a guess, made by exchanging O and F in an entry of the Crystallography Open Database", "before_relaxation": {"space_group": "P-1", "cell": {"a": 5.15, "b": 8.676, "c": 8.676, "alpha": 112.42, "beta": 93, "gamma": 93}, "sites": [["W", "2i", 0, 0.2059, 0.2941], ["W", "2i", 0.2649, 0.7368, 0.2368], ["O", "2i", 0.1081, 0.1684, 0.1078], ["O", "2i", 0.3448, 0.5554, 0.228], ["F", "2i", 0.0782, 0.3331, 0.8331], ["F", "2i", 0.1081, 0.6078, 0.6684], ["F", "2i", 0.1285, 0.7816, 0.4734], ["F", "2i", 0.1285, 0.9734, 0.2816], ["F", "2i", 0.3103, 0.2844, 0.4224], ["F", "2i", 0.3103, 0.9224, 0.7844], ["F", "2i", 0.3448, 0.728, 0.0554], ["F", "2i", 0.4419, 0.1355, 0.6355]]}}, "values": {"volume_Å3_per_atom": 14.5, "density_g_per_cm3": 5.26, "formation_energy_eV_per_atom": -2.674, "band_gap_eV": 4.37, "least_direct_gap_eV": 4.37, "magnetic_order": "none"}, "notes_on_the_results": {"notes": ["Relaxed WOF₄: space group P-1, 24 atoms in the primitive cell, 14.50 Å³ per atom, 5.26 g/cm³", "Neighbours: W1 and W2 have 1 O at 1.69 Å and 5 F (4 at 1.85 to 1.94 and 1 at 2.37 to 2.38 Å) [WOF₅ octahedron, uneven bonds, angles 78 to 102°]. O1 and O2 have 1 W at 1.69 Å. F1, F2, F5, F6, F7 and F8 have 1 W at 1.85 to 1.86 Å. F3 and F4 have 2 W (1 at 1.94 and 1 at 2.37 to 2.38 Å) (165 to 172° apart).", "The strongest bonds, judged by their lengths, form separate W₄O₄F₁₆ groups, and the shortest contact between those is F–F at 2.72 Å.", "DFT ends in this structure both from the starting structure and from a learned potential's guess.", "Formation energy: −2.674 eV per atom, from bcc W (space group Im-3m), O₂ molecules and F₂ molecules.", "Magnetism: no moments survive from a start with parallel spins.", "Band gap (optB86b-vdW): 4.37 eV, direct, at the zone-boundary point k = (0.5, −0.5, 0.5). The conduction bands are as low at a point near k = (0.37, −0.47, 0.34), to within 0.01 eV. Here k is in the reciprocal axes of the conventional cell."]}, "run_times": {"this_calculation": ["The learned potential PET-MAD, first guess at the structure, which DFT may not use (24 atoms): 15 s on 4 vCPUs (AMD EPYC).", "VASP, optB86b-vdW single point, 2 runs (24 atoms, 16 k-points, spin-polarised, light settings): 1.7 to 2.2 min each on 32 vCPUs.", "The learned potential PET-OMat, finite-difference Hessian to precondition DFT's relaxation, 3 runs (24 atoms): 12 to 14 s each on 4 vCPUs (AMD EPYC), summing to 38 s.", "VASP, optB86b-vdW relaxation, 3 runs (24 atoms): from 11 min (54 k-points, 3 steps) to 19 min (16 k-points, 10 steps) on 32 vCPUs (AMD EPYC), summing to 45 min.", "VASP, optB86b-vdW single point with band energies (24 atoms, 36 k-points, bands at 151 k-points): 15 min on 32 vCPUs (AMD EPYC).", "Together these used 34 vCPU-hours."]}}